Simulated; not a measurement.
{"formula": "Ta3Au2", "space_group": "I4/mmm", "property": "orbital make-up of the electronic states", "method": {"name": "r²SCAN, with Löwdin's projections of the states", "program": "our DFT code", "known_error": "In our tests on 61 crystals, our DFT code and VASP agreed within 0.05 eV on a centre and 1 point on a share nine times in ten, but another choice of orbitals often changes a share by 10 to 60% of itself, and typically moves a centre by 0.1 eV, or by 0.3 for an early metal's d and 0.7 for a metal's p."}, "notes": ["Our DFT code projects the states on free atoms' orbitals, made orthogonal by Löwdin's method, and our own script averages over energy, so counts and shares are approximate.", "A shell's centre is the mean energy of the middle 80% of its filled states, over all its element's atoms, and its marks are the means around their 10% and 90% points. Its count includes its share of the bonds, so a formally empty shell has one too.", "Energies are from the Fermi level, and states are counted down to −12 eV, or −17 for Ta 5d. A shell may have gaps between its marks, so its centre is a mean and needn't be a level. Weight in a distant band can pull a mark far out, and the centre too.", "Densities of states are of both spins, and are converged to about 5%, except beside narrow peaks and in dips. Those at the Fermi level are averaged over about 0.1 eV, so beside a steep edge they take in its tail.", "The rest of the states lies in shells that aren't named, such as most elements' outer s, or in no orbital, as between the atoms. Most metals' empty p shells aren't projected on, so their neighbours' counts and shares take in part of that weight.", "These states are calculated without spin–orbit coupling, which would split Au 5d and Ta 5d."], "structure": {"cell": {"a": 3.38, "c": 15.369}, "sites": [["Ta", "2a", 0, 0, 0], ["Ta", "4e", 0, 0, 0.3983], ["Au", "4e", 0, 0, 0.1992]], "relaxed_in": "r²SCAN", "starting_structure": "a calculated one from the Open Quantum Materials Database"}, "values": {"filled_shells": {"Ta 5d": {"electrons_per_atom": 4.0, "centre_eV": -2.2, "lower_mark_eV": -5.5, "upper_mark_eV": -0.5}, "Au 5d": {"electrons_per_atom": 9.5, "centre_eV": -5.4, "lower_mark_eV": -6.9, "upper_mark_eV": -3.5}}, "states_at_the_fermi_level_per_eV_per_atom": 0.62, "mean_states_per_eV_per_atom_in_ranges_from_the_fermi_level": {"−1.5 to 0 eV": 0.82, "−0.3 to 0 eV": 0.6, "0 to 0.3 eV": 0.51, "0 to 1.5 eV": 0.52}, "shares_at_the_fermi_level_percent": {"Ta 5d": 72, "Au 5d": 6, "the rest": 22}, "states_at_the_fermi_level_per_eV_per_atom_of_its_element": {"Ta 5d": 0.75, "Au 5d": 0.093}}, "ground_state": {"method": "r²SCAN", "program": "our DFT code", "energy_above_hull_meV_per_atom": 0, "magnetic_order": "none"}, "notes_on_the_results": {"notes": ["Within 1.5 eV of the Fermi level the density of states, per eV and atom and averaged over about 0.1 eV, is highest (1.05) at −1.40 eV. It stays above half of that from −2.73 to +0.08 eV. Within 1.5 eV of the Fermi level it is lowest (0.23) at +0.70 eV."]}, "run_times": {"this_property": ["Our DFT code, r²SCAN single point with density of states (5 atoms, 11×11×11 k-mesh, 20×20×20 k-mesh for the density of states): 14 s on 16 vCPUs (Intel Xeon)."]}}